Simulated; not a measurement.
{"formula": "InBi", "space_group": "P6_3mc", "property": "band gap", "method": {"name": "HSE06, without phonons or spin–orbit coupling, but for the values that name the coupling", "program": "dft", "known_error": "In our tests HSE06 closed several narrow gaps, of up to 0.3 eV, and an optical one of 0.75 eV. A zero can also be false where the real crystal has a lower symmetry."}, "caution": "The crystal's structure or ground state is in some doubt; see the notes after the results.", "values": {"band_gap_eV": 0.0, "band_gap_with_spin_orbit_eV": 0.0}, "structure": {"cell": {"a": 4.734, "c": 7.799}, "sites": [["In", "2b", "1/3", "2/3", 0], ["Bi", "2b", "1/3", "2/3", 0.374]], "relaxed_in": "r²SCAN+rVV10", "starting_structure": "a calculated one from the Alexandria database"}, "ground_state": {"method": "r²SCAN+rVV10", "program": "dft", "energy_above_hull_meV_per_atom": 15, "band_gap_eV": 0.0, "band_gap_with_spin_orbit_eV": 0.0, "magnetic_order": "none"}, "notes_on_the_results": {"notes": ["The bands touch, cross or nearly do, so any gap is under 0.05 eV.", "The band edges aren't followed once the gap has closed, so how far the bands overlap or have crossed is unknown.", "When HSE06 is made self-consistent with spin–orbit coupling, any gap is still under 0.05 eV.", "The remaining notes are on the crystal's structure and ground state.", "The crystal lies 15 meV per atom above another structure of this formula, one from the Materials Project in space group F-43m.", "The ground state's bands, in r²SCAN+rVV10, touch or overlap only slightly, and that functional can close a real gap."]}, "run_times": {"this_property": ["HSE06 single point with band energies (4 atoms, 144 k-points, bands at 3 k-points): 35 s on 16 vCPUs (AMD EPYC).", "HSE06+SOC single point with band energies (4 atoms, 144 k-points, bands at 2 k-points): 3.3 min on 16 vCPUs (AMD EPYC).", "Together these used 62 vCPU-minutes."]}}